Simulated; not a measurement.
{"formula": "C4H14CaN2O7", "space_group": "P-1", "property": "refractive index and optical absorption", "method": {"name": "r²SCAN+rVV10 by independent particles, moved to HSE06's gap, without excitons, local fields, phonons or spin–orbit coupling", "program": "dft", "known_error": "In our tests on 54 crystals with direct gaps over 1.2 eV, it missed the refractive index measured below the gap by 3% on average, while Abbe numbers were about a quarter too high, and absorption near the edge was often only half the measured."}, "notes": ["Local fields would lower the index and the absorption most for light polarised perpendicular to its chains.", "The onsets share the error of HSE06's gap. In our tests on 19 crystals other than halides to which it gave over 6 eV, HSE06 missed the measured gap, mostly an edge of absorption, by 0.65 eV on average, and was usually too narrow.", "Coordinates of k are in the reciprocal axes of the conventional cell.", "The remaining notes are on the crystal's structure and ground state.", "The gap in r²SCAN+rVV10 is typically 20 to 30% too narrow, by our tests."], "caution": "The crystal's structure or ground state is in some doubt; see the notes after the results.", "structure": {"cell": {"a": 5.936, "b": 9.491, "c": 9.144, "alpha": 82.14, "beta": 88.54, "gamma": 76.95}, "sites": [["Ca", "2i", 0.2181, 0.1137, 0.3866], ["C", "2i", 0.1108, 0.8863, 0.8977], ["C", "2i", 0.0331, 0.2186, 0.0327], ["C", "2i", 0.1628, 0.4727, 0.2847], ["C", "2i", 0.4211, 0.4066, 0.3055], ["O", "2i", 0.0628, 0.9438, 0.7657], ["O", "2i", 0.1526, 0.8622, 0.4708], ["O", "2i", 0.2705, 0.9088, 0.9717], ["O", "2i", 0.4006, 0.7708, 0.2349], ["O", "2i", 0.3936, 0.056, 0.6354], ["O", "2i", 0.4412, 0.5176, 0.7484], ["O", "2i", 0.4782, 0.2792, 0.3747], ["N", "2i", -0.0237, 0.619, 0.6334], ["N", "2i", 0.2566, 0.1893, 0.1072], ["H", "2i", -0.0656, 0.3282, 0.048], ["H", "2i", 0.1296, 0.5854, 0.3099], ["H", "2i", -0.0268, 0.6097, 0.5242], ["H", "2i", 0.2033, 0.824, 0.3778], ["H", "2i", 0.1455, 0.5869, 0.668], ["H", "2i", 0.124, 0.4823, 0.1669], ["H", "2i", 0.0449, 0.2127, 0.9138], ["H", "2i", 0.2758, 0.8063, 0.5413], ["H", "2i", 0.2753, 0.0154, 0.6968], ["H", "2i", 0.3451, 0.8172, 0.134], ["H", "2i", 0.3406, 0.2698, 0.0731], ["H", "2i", 0.4379, 0.1302, 0.6879], ["H", "2i", 0.3595, 0.0992, 0.0721], ["H", "2i", 0.4601, 0.665, 0.2324]], "relaxed_in": "r²SCAN+rVV10", "starting_structure": "a measured one from the Crystallography Open Database"}, "values": {"refractive_index_at_long_wavelengths": 1.54, "electronic_permittivity": 2.36, "refractive_index_at_589_nm": 1.55, "refractive_index_at_589_nm_by_polarisation": {"at 48° from c": 1.49, "at 27° from a": 1.57, "at 46° from b": 1.59}, "birefringence_at_long_wavelengths": 0.094, "birefringence_at_589_nm": 0.099, "abbe_number": 64, "onset_of_direct_absorption_at_1_per_μm_eV": 6.58, "onset_above_band_gap_eV": 0.35, "onset_of_direct_absorption_at_10_per_μm_eV": 7.3, "direct_absorption_at_589_nm_per_μm": 0, "efficiency_of_an_ideal_solar_cell_0.5_μm_thick_by_direct_absorption_percent": 0.0}, "ground_state": {"method": "r²SCAN+rVV10", "program": "dft", "energy_above_hull_meV_per_atom": 76, "magnetic_order": "none"}, "notes_on_the_results": {"notes": ["Every transition is moved up by 1.24 eV, which makes the least direct gap 6.49 eV, as in HSE06. The band gap in HSE06 is 6.23 eV, and without phonons nothing is absorbed between the two.", "The transition across r²SCAN+rVV10's least direct gap, at the zone-boundary point k = (0, 0.5, 0), is forbidden or nearly so: its Kane energy 2|p|²/m is under 0.01 eV. The first transition at that point whose mean Kane energy is 1 eV or more lies 1.49 eV higher.", "Some polarisation reaches 1 per μm at 6.52 eV, and at 6.91 eV all of them do, a spread of 0.38 eV. The first polarisation lies at 59° from b and the last at 50° from a, 61° apart. In between, the strongest absorption falls back to 1.1 per μm, at 6.82 eV.", "Up to 13 eV, the mean ε₂, smoothed, has peaks of 2.1 at 8.2 eV and 2.2 at 10.5 eV.", "The remaining notes are on the crystal's structure and ground state.", "The crystal's relaxation moved far from the starting structure."]}, "run_times": {"this_property": ["HSE06 single point with band energies (56 atoms, 12 k-points, bands at 4 k-points): 55 s on 16 vCPUs (Intel Xeon).", "r²SCAN+rVV10 single point with independent-particle optics, 2 runs (56 atoms, 40 k-points): 43 s (1 k-point for the optics, 98 empty bands) and 7.8 min (137 empty bands) on 16 vCPUs (AMD EPYC).", "Together these used 2.5 vCPU-hours."]}}